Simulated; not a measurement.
{"material": "amorphous SiO₂/largely crystalline HfO₂ with an oxide layer of 75% Mo and 25% Gd", "family": "dipole layers between amorphous silica and largely crystalline hafnia", "design": {"dopant": "Mo", "codopant": "Gd", "share": 25}, "added_cations_1e14_per_cm2": {"Gd": 1.81, "Mo": 5.44}, "method": "Learned potentials made this structure. NEP89 quenched the two films, and PET-MAD relaxed them, and then, with every mass set to 25 u, melted the middle of the stack at 5000 K, held it at 3200 K for 4.5 ps, cooled it to 1400 K in 9 ps and then to 100 K, and relaxed it. r²SCAN in VASP at 420 eV (PAW, Γ point, dipole correction) then relaxed it for up to 12 steps, towards 0.12 eV/Å. Atoms tagged 0 stayed where the potentials put them, and those tagged 2 moved as one body. A threshold shift is the vacuum step of a blank, which is the same stack with a layer of HfO₂, less this stack's. The learned potential is poor for open 4f shells, so it melted Y in place of Gd, and only the DFT relaxation tells the two apart. There Gd is trivalent, with its 4f electrons held in the core, so their levels are left out of the gap. Our DFT code has no PAW file of Eu, Gd or Yb with 4f in the core, so VASP calculated these cells. The undoped ones are our DFT code's.", "check_against_measurements": "This method missed its check: for six elements, differences between mean shifts were 0.32 V off, where 0.25 was allowed and predicting no change gives 0.44. That supports a large change's direction, and not its size. The other quantities are unchecked. Measured with Gd alone, in other stacks: about −0.35 V from a cap of unknown dose, though +0.11 V without the gate's silicon overlayer (Caraveo-Frescas et al., Applied Physics Letters, 2012). No measured shift was compared for Mo.", "limits": "There is no silicon channel, gate metal or fixed charge, and the layer was put at the interface by hand. The potentials have no explicit long-range electrostatics. PET-MAD's energies favour large dipoles more than r²SCAN's do, so it probably exaggerates differences between layers. The slab's free faces can set its gap. The melt's height is fixed by an assumed volume for each oxide, which the added thickness mostly repeats.", "note": "This is one small glass. Its step scatters from glass to glass by 0.6 to 1.2 V, depending on the layer, so only the mean of many is a prediction. A state's shares are of its weight inside VASP's PAW spheres, and another division would give other shares.", "zero_of_the_shifts": "The blank only adds HfO₂ to HfO₂, which should shift nothing, yet its vacuum step lies 0.26 ± 0.05 V from that of the stack with no layer, for an unknown cause. So the zero of these shifts is unsure by about that much, and those from the blank were mostly more negative than the measured ones.", "threshold_shift_of_all_cells_V": {"mean": -0.372, "standard_error": 0.076, "cells": 127, "mean_from_the_stack_with_no_layer": -0.111}, "r2SCAN": {"vacuum_step_hafnia_less_silica_eV": -0.475, "slab_gap_eV": 1.922, "highest_filled_state_shares": {"O": 0.92, "Si": 0.0, "Hf": 0.07, "Gd": 0.0, "Mo": 0.0}, "lowest_empty_state_shares": {"O": 0.25, "Si": 0.01, "Hf": 0.01, "Gd": 0.01, "Mo": 0.73}, "threshold_shift_V": -1.2, "largest_force_left_eV_per_angstrom": 0.092, "dopants": {"Gd": {"effective_coordination_number": 6.01, "oxygen_bond_angstrom": 2.296, "share_of_its_oxygens_on_Si": 0.55, "share_of_its_oxygens_on_Hf": 0.0}, "Mo": {"effective_coordination_number": 4.27, "oxygen_bond_angstrom": 1.816, "share_of_its_oxygens_on_Si": 0.15, "share_of_its_oxygens_on_Hf": 0.54}}, "Si_O_Si_bridges": 43, "oxygens_on_one_Si": 10, "O_O_bonds": 0}, "structure_from_the_learned_potentials": {"cell_angstrom": [10.5, 10.5, 31.0], "elements": "O O O Si O O O Si Si Si O O O O Si O O O O O O O O O O Si Si O O O Si Si O Si O O Si O O O Si Si Si O Si O O Si O O O O O O O O Si O Si O O Si Si O Si O Si Si O Si O O O Hf O O Hf O O Hf O O O Hf O O Hf Hf Hf O O Hf Hf O O O Hf Hf O O O O O O O Hf O Hf Hf Hf O O O O O O O Hf O O Hf O O Hf O Hf O O O Hf Hf O Hf O O O O O O O O Hf Hf O O O Gd O O O O O Mo O O Gd Mo O O O O O Mo Mo O O O O O O Mo Mo O", "tags": "10011101101011011000001010011010111000100000101001110010001011000011011122122111111212222111221121222212211112121222111122112111111121211222212111111111111111111111111111111", "positions_angstrom": [[5.874, 7.349, 11.097], [8.244, 7.063, 5.435], [1.873, 1.411, 7.254], [0.863, 3.697, 12.293], [0.613, 5.288, 12.021], [1.273, 7.943, 11.798], [1.326, 9.439, 7.523], [6.993, 6.164, 11.291], [9.826, 2.683, 9.885], [7.905, 9.722, 8.73], [6.604, 4.692, 11.863], [9.821, 8.393, 6.713], [7.78, 6.765, 12.639], [1.295, 1.236, 14.544], [4.308, 3.884, 6.644], [1.775, 10.435, 12.306], [4.52, 3.654, 10.917], [9.495, 9.501, 9.06], [7.973, 9.884, 5.52], [5.726, 4.216, 5.92], [7.394, 2.097, 5.787], [3.8, 10.243, 7.748], [0.51, 2.775, 10.985], [7.485, 3.846, 7.837], [7.561, 5.934, 9.773], [7.238, 3.66, 6.224], [0.405, 1.994, 7.004], [5.208, 3.173, 13.607], [3.826, 0.11, 19.688], [1.698, 5.361, 7.99], [5.357, 8.434, 12.209], [2.68, 9.256, 8.371], [2.456, 6.174, 10.412], [2.29, 9.165, 11.462], [8.618, 1.79, 10.476], [7.784, 0.582, 7.85], [1.443, 4.853, 6.46], [3.001, 4.612, 5.949], [3.738, 0.954, 13.777], [8.394, 4.509, 5.445], [8.338, 4.94, 8.695], [3.43, 1.327, 7.644], [1.965, 6.646, 8.929], [0.536, 7.417, 8.986], [7.057, 7.022, 14.086], [4.382, 4.26, 8.247], [9.351, 4.204, 9.69], [0.031, 8.687, 8.116], [7.431, 8.528, 7.692], [2.354, 9.612, 9.919], [6.118, 9.761, 12.596], [2.306, 3.459, 12.878], [0.649, 3.451, 6.367], [0.347, 5.81, 5.656], [7.034, 10.284, 10.014], [4.195, 2.248, 6.556], [9.213, 5.822, 5.972], [9.158, 5.789, 7.598], [5.634, 3.418, 12.088], [9.852, 1.128, 6.123], [3.781, 8.68, 11.938], [2.332, 0.174, 13.811], [8.248, 0.815, 6.296], [3.086, 7.684, 8.311], [8.273, 8.459, 6.277], [10.147, 2.132, 8.399], [1.794, 6.396, 11.909], [4.754, 3.137, 9.408], [3.798, 1.894, 9.116], [7.055, 1.413, 10.362], [2.622, 9.243, 14.492], [5.484, 7.546, 13.677], [9.161, 0.969, 23.289], [5.237, 9.806, 23.99], [7.184, 7.046, 22.64], [3.963, 2.663, 25.187], [5.436, 6.126, 23.677], [9.563, 7.852, 22.862], [10.395, 10.29, 21.304], [5.745, 4.411, 20.872], [7.044, 10.393, 15.676], [2.439, 7.578, 16.548], [8.442, 0.14, 17.749], [2.856, 7.688, 24.934], [5.932, 1.138, 18.781], [1.069, 4.339, 23.494], [5.33, 2.593, 23.647], [7.79, 0.926, 24.825], [0.399, 6.335, 23.477], [3.906, 4.291, 20.232], [2.661, 7.894, 19.186], [5.507, 0.578, 20.809], [2.616, 4.342, 24.797], [3.417, 9.643, 25.382], [8.79, 3.657, 22.892], [5.328, 9.297, 21.858], [10.498, 2.537, 23.754], [1.918, 0.277, 20.614], [6.036, 8.074, 24.479], [6.885, 5.914, 25.174], [3.823, 4.246, 23.152], [6.351, 4.312, 23.27], [5.09, 6.229, 21.626], [8.75, 9.447, 24.788], [1.162, 8.284, 24.024], [6.699, 7.942, 20.891], [0.352, 2.776, 21.658], [7.555, 2.088, 18.292], [9.201, 3.435, 20.875], [8.012, 7.548, 24.349], [7.407, 5.976, 20.296], [9.159, 2.596, 25.307], [2.651, 1.986, 21.273], [1.486, 2.672, 25.359], [1.587, 6.097, 25.238], [1.14, 0.68, 23.819], [9.928, 5.531, 21.424], [3.387, 7.571, 21.213], [1.802, 3.583, 16.564], [5.119, 7.729, 19.684], [10.248, 9.776, 23.226], [3.89, 7.716, 23.276], [0.691, 10.088, 18.998], [3.405, 7.468, 14.754], [6.174, 10.483, 25.565], [4.227, 7.254, 17.932], [2.396, 9.242, 21.637], [7.215, 3.381, 19.851], [7.041, 3.516, 16.872], [2.304, 3.922, 21.437], [9.187, 10.128, 19.678], [9.735, 8.522, 17.11], [7.923, 4.24, 24.672], [1.371, 3.907, 19.497], [6.454, 0.865, 23.26], [2.05, 6.172, 21.808], [0.192, 6.996, 19.033], [6.684, 2.678, 25.155], [9.315, 5.972, 24.685], [3.84, 0.867, 23.311], [4.042, 5.954, 25.196], [1.198, 8.454, 17.907], [2.716, 1.062, 24.958], [9.295, 4.696, 19.061], [6.378, 1.918, 11.799], [9.736, 10.324, 15.085], [5.972, 0.924, 13.94], [9.516, 2.423, 16.158], [2.712, 6.343, 13.272], [9.06, 1.726, 19.684], [5.468, 2.482, 21.544], [4.814, 6.74, 16.0], [2.55, 3.828, 18.138], [6.938, 5.624, 14.935], [4.662, 1.252, 16.21], [3.175, 2.895, 14.689], [9.853, 1.86, 14.592], [7.281, 10.082, 20.525], [4.513, 4.114, 16.089], [10.302, 3.282, 13.516], [8.572, 8.098, 19.869], [8.282, 1.567, 13.9], [6.0, 4.934, 16.411], [8.545, 9.518, 16.073], [4.901, 9.238, 17.417], [2.53, 10.296, 17.28], [3.256, 5.454, 18.018], [6.22, 2.396, 9.373], [3.5, 2.349, 18.285], [7.916, 8.028, 15.033], [4.152, 0.344, 17.647], [9.297, 6.254, 19.906], [5.923, 5.732, 17.978]]}, "structure_after_r2SCAN": {"cell_angstrom": [10.5, 10.5, 31.0], "elements": "O O O Si O O O Si Si Si O O O O Si O O O O O O O O O O Si Si O O O Si Si O Si O O Si O O O Si Si Si O Si O O Si O O O O O O O O Si O Si O O Si Si O Si O Si Si O Si O O O Hf O O Hf O O Hf O O O Hf O O Hf Hf Hf O O Hf Hf O O O Hf Hf O O O O O O O Hf O Hf Hf Hf O O O O O O O Hf O O Hf O O Hf O Hf O O O Hf Hf O Hf O O O O O O O O Hf Hf O O O Gd O O O O O Mo O O Gd Mo O O O O O Mo Mo O O O O O O Mo Mo O", "tags": "10011101101011011000001010011010111000100000101001110010001011000011011122122111111212222111221121222212211112121222111122112111111121211222212111111111111111111111111111111", "positions_angstrom": [[5.843, 7.303, 11.017], [8.244, 7.063, 5.435], [1.873, 1.411, 7.254], [0.843, 3.628, 12.305], [0.565, 5.216, 12.02], [1.246, 7.858, 11.765], [1.326, 9.439, 7.523], [6.974, 6.136, 11.212], [9.8, 2.664, 9.883], [7.905, 9.722, 8.73], [6.613, 4.655, 11.771], [9.821, 8.393, 6.713], [7.788, 6.724, 12.529], [1.349, 1.099, 14.54], [4.308, 3.884, 6.644], [1.727, 10.329, 12.306], [4.507, 3.642, 10.913], [9.495, 9.501, 9.06], [7.973, 9.884, 5.52], [5.726, 4.216, 5.92], [7.394, 2.097, 5.787], [3.8, 10.243, 7.748], [0.453, 2.716, 11.007], [7.485, 3.846, 7.837], [7.553, 5.952, 9.708], [7.238, 3.66, 6.224], [0.405, 1.994, 7.004], [5.229, 3.183, 13.592], [3.841, -0.267, 19.512], [1.698, 5.361, 7.99], [5.337, 8.373, 12.144], [2.68, 9.256, 8.371], [2.436, 6.106, 10.388], [2.26, 9.088, 11.442], [8.592, 1.76, 10.442], [7.784, 0.582, 7.85], [1.443, 4.853, 6.46], [3.001, 4.612, 5.949], [3.747, 0.898, 13.631], [8.394, 4.509, 5.445], [8.338, 4.94, 8.695], [3.43, 1.327, 7.644], [1.965, 6.646, 8.929], [0.536, 7.417, 8.986], [7.042, 6.856, 13.98], [4.382, 4.26, 8.247], [9.333, 4.191, 9.697], [0.031, 8.687, 8.116], [7.431, 8.528, 7.692], [2.332, 9.595, 9.916], [6.09, 9.694, 12.547], [2.333, 3.416, 12.764], [0.649, 3.451, 6.367], [0.347, 5.81, 5.656], [7.007, 10.266, 9.995], [4.195, 2.248, 6.556], [9.213, 5.822, 5.972], [9.158, 5.789, 7.598], [5.637, 3.399, 12.066], [9.852, 1.128, 6.123], [3.757, 8.589, 11.875], [2.383, 0.06, 13.773], [8.248, 0.815, 6.296], [3.086, 7.684, 8.311], [8.273, 8.459, 6.277], [10.147, 2.132, 8.399], [1.756, 6.308, 11.874], [4.749, 3.138, 9.406], [3.798, 1.894, 9.116], [7.031, 1.394, 10.341], [2.745, 9.136, 14.423], [5.485, 7.434, 13.578], [9.057, 0.487, 23.033], [5.133, 9.323, 23.734], [7.074, 6.542, 22.404], [3.859, 2.181, 24.932], [5.332, 5.644, 23.421], [9.45, 7.386, 22.596], [10.379, 9.854, 21.088], [5.67, 3.926, 20.656], [7.167, 10.308, 15.536], [2.475, 7.306, 16.366], [8.476, -0.24, 17.601], [2.752, 7.206, 24.678], [5.975, 0.725, 18.608], [0.965, 3.857, 23.239], [5.226, 2.111, 23.391], [7.686, 0.444, 24.57], [0.295, 5.853, 23.221], [3.838, 3.771, 20.024], [2.664, 7.56, 18.99], [5.54, 0.107, 20.624], [2.512, 3.86, 24.541], [3.313, 9.161, 25.127], [8.681, 3.195, 22.645], [5.299, 8.814, 21.633], [10.394, 2.055, 23.498], [1.916, -0.201, 20.4], [5.932, 7.592, 24.223], [6.781, 5.431, 24.919], [3.719, 3.764, 22.896], [6.247, 3.829, 23.014], [5.002, 5.736, 21.366], [8.646, 8.965, 24.532], [1.058, 7.801, 23.769], [6.702, 7.481, 20.671], [0.237, 2.35, 21.42], [7.546, 1.723, 18.056], [9.127, 3.05, 20.651], [7.908, 7.065, 24.093], [7.415, 5.548, 20.099], [9.055, 2.114, 25.051], [2.513, 1.546, 21.063], [1.382, 2.19, 25.104], [1.483, 5.615, 24.982], [1.036, 0.198, 23.563], [9.898, 5.09, 21.183], [3.338, 7.102, 20.983], [1.799, 3.458, 16.458], [5.131, 7.329, 19.475], [10.144, 9.294, 22.97], [3.786, 7.234, 23.02], [0.66, 9.671, 18.803], [3.47, 7.323, 14.63], [6.07, 10.001, 25.309], [4.242, 6.957, 17.736], [2.367, 8.769, 21.422], [7.139, 3.007, 19.581], [7.029, 3.168, 16.629], [2.208, 3.475, 21.231], [9.159, 9.728, 19.514], [9.813, 8.218, 16.821], [7.819, 3.757, 24.417], [1.338, 3.558, 19.303], [6.35, 0.382, 23.005], [1.991, 5.71, 21.574], [0.19, 6.579, 18.769], [6.58, 2.196, 24.9], [9.211, 5.49, 24.429], [3.736, 0.384, 23.056], [3.938, 5.472, 24.94], [1.185, 8.07, 17.725], [2.612, 0.58, 24.702], [9.249, 4.27, 18.792], [6.366, 1.899, 11.775], [9.799, 10.141, 14.912], [5.99, 0.863, 13.929], [9.485, 2.103, 16.196], [2.711, 6.226, 13.196], [8.966, 1.32, 19.499], [5.425, 2.007, 21.3], [4.809, 6.423, 15.809], [2.6, 3.542, 18.026], [6.957, 5.418, 14.74], [4.714, 0.938, 16.054], [3.142, 2.808, 14.612], [9.901, 1.684, 14.588], [7.301, 9.607, 20.375], [4.504, 3.838, 16.105], [10.389, 3.185, 13.602], [8.551, 7.667, 19.589], [8.377, 1.45, 13.79], [6.043, 4.64, 16.215], [8.608, 9.304, 15.912], [4.925, 8.914, 17.223], [2.538, 9.993, 17.123], [3.334, 5.178, 17.997], [6.208, 2.389, 9.353], [3.463, 1.987, 18.058], [7.873, 7.854, 14.933], [4.16, 0.027, 17.488], [9.28, 5.827, 19.64], [6.045, 5.473, 17.745]]}, "run_times": ["melt and quench of 2 cells with the learned potential PET-MAD, 64 runs (173 atoms): 2,677 to 6,083 s each on 4 vCPUs (AMD EPYC, Intel Xeon).", "r²SCAN relaxation in VASP, 128 runs (173 atoms): 1,698 to 10,120 s each on 16 vCPUs (AMD EPYC, Intel Xeon).", "HSE06 single point in VASP, 4 runs (173 atoms): 1,449 to 2,208 s each on 16 vCPUs (AMD EPYC, Intel Xeon)."]}